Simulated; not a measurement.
{"film": "amorphous Ga–Zn oxide (Ga:Zn = 1:2)", "defect": "one added H", "method": "Plane-wave PAW DFT in VASP 6.6.1, with the potentials In_d, Ga_d_GW, Zn, O and H, at 450 eV, in a periodic amorphous cell of about 72 metal atoms, made self-consistent at the one k-point (¼, ¼, ¼). Each run begins with a rough one in PBEsol, which in a charged cell gives a BRMIX warning, as it starts from neutral atoms. Every run is a single point at a structure that r²SCAN relaxed in our DFT code, in a cell that a learned potential had quenched. A defect's structure is a minimum from a search about one site. It needn't be the lowest there, nor its charge the stable one. The cell has one defect for about 100 O, and a uniform background cancels any charge. Its O are matched to the perfect film's by the least movement, which also names any vacant site, and a distance from the defect is from the nearest of that site and its H. r²SCAN and LAK are meta-GGAs, and HSE06 is a screened hybrid. A quadrupole coupling, as NMR sees it, is C_Q = eQV_zz/h, where V_zz is the largest principal value in size of the electric field gradient at the nucleus, with the atoms at rest and no spin. η is that tensor's asymmetry, from 0 to 1, and near 1 the sign of C_Q means little. Q is 2.85783 for ²H, −25.58 for ¹⁷O, 772 for ¹¹⁵In, 107 for ⁷¹Ga and 122 for ⁶⁷Zn, in mb (Pyykkö, Mol. Phys. 116, 1328, 2018), the last good to 8%. The cores are frozen, so their polarisation is left out. The atoms described are any H, any hydroxyl's O, the nearest metal to any H on metal and, where electrons are trapped, the nearby metal or pair of metals whose spheres gain most s electrons in r²SCAN. Beside an H, those must also match the metals that hold the electrons in our DFT code. If that leaves no O or no metal, the most changed one is added, which is that within 4 Å whose 1s level the defect moves most, up or down. In, Ga and Zn count as bonded to O within 2.65, 2.35 and 2.5 Å, and to H within 2.45, 2.2 and 2.25, and H to O within 1.3.", "film's_making": "The film is modelled by 7 cubic, periodic and stoichiometric cells of 156 atoms, with no surface and no hydrogen of their own. A learned potential cooled each from a melt, at 30 K/ps from 1,900 to 700 K, at no pressure. Most compositions were cooled more slowly, but those like this one then tend to crystallise. 1 more of this film's cells was dropped for beginning to crystallise. r²SCAN relaxed the cells to zero pressure, though a cube keeps a shear stress of about 1 GPa, and aged them: it put a vacancy (neutral, and +2) or a proton at each O, or a hydride beside each metal atom, relaxed, undid that and relaxed again, and kept any form that was over 0.04 eV lower with no O–O or metal–metal bond. A wider search can still find lower ones. A sputtered or ALD film isn't made so, and its structure may differ.", "known_errors": "Against PySCF's r²SCAN with all electrons in 11 small molecules, the gradients at In, Ga and Zn were on average 10 to 12% too small with the usual potentials, and 2 to 4% with semicore ones, which free the next s and p shells. With either they were about 4% too small at O, and 3% too large at H. In four cells of amorphous InGaZnO₄, semicore potentials raised In's by 10%, Ga's by 9% and Zn's by 4%. No value here is corrected for that. In five defects' cells with the usual potentials, a cutoff of 600 eV or four k-points moved an element's in r²SCAN by under 1% on average. No larger cell was tried, and no second code has repeated a film.", "lab_check": "Against seven measured couplings of Zn, Ga and O in crystalline oxides and hydroxides, r²SCAN's median miss was 20%, which misses our bar of 15%, LAK's 20% and HSE06's 18%. r²SCAN's were 20 to 26% too small at three Ga, 43% at the one Zn, and up to 17% too large at three O. With semicore potentials, which we tried afterwards, its median miss was 18%. We found none at In or H, or in a film.", "series": "Quadrupole couplings: added H atoms in amorphous Ga–Zn oxide (Ga:Zn = 1:2)", "cell": {"name": "cell 5, site 113", "atoms_with_no_defect": "Ga24 Zn48 O84", "side_Å": 12.67, "film's_density_g/cm³": 5.14}, "charge": "−1", "hydrogen_is": "H on metal", "atoms_within_4_Å_of_the_defect_or_described_below,_by_their_numbers_in_this_cell,_xyz_in_Å": "H 156: 0.00 0.00 0.00; Zn 44: -1.04 0.10 1.19; Zn 54: 1.65 0.33 -0.03; O 98: 0.96 -2.16 -0.56; Ga 17: -0.57 1.35 -2.03; O 102: 1.33 1.52 -1.65; O 91: -1.91 1.68 -0.80; Zn 64: 0.69 -2.43 1.33; O 129: -0.27 -1.20 2.60; O 89: 1.98 1.31 1.63; O 155: -0.78 -0.38 -2.79; Zn 49: -0.41 -2.16 -1.94; O 113: -2.76 -0.84 1.13; O 80: -2.00 1.46 2.15; O 148: 3.44 -0.43 -0.13; Ga 22: -3.21 -1.75 -0.32; O 154: -2.18 -2.80 -1.39; Zn 26: 1.38 -0.58 3.59; O 127: 2.32 -1.97 2.58; Zn 37: -2.71 2.89 0.50", "about_this_form": ["This form came from a search for H on metal, which usually isn't the lowest at this charge: in r²SCAN a hydroxyl beside a metal–metal bond is often lower.", "The film doesn't go back once this defect is undone, so its changes include a lasting rearrangement."], "nuclei": [{"nucleus": "²H of atom 156", "is": "an H on metal", "neighbours_(and_how_many_O_each_metal_has)": "Zn at 1.59 Å (3 O), Zn at 1.68 Å (3 O); nearest O at 2.43 and 2.61 Å", "C_Q_MHz": {"r²SCAN": 0.079, "LAK": 0.081, "HSE06": 0.081}, "η": {"r²SCAN": 0.33, "LAK": 0.33, "HSE06": 0.34}}, {"nucleus": "¹⁷O of atom 102", "is": "the most changed O within 4 Å", "neighbours_(and_how_many_O_each_metal_has)": "Ga at 1.94 Å (4 O), Zn at 1.99 Å (4 O), Zn at 2.04 Å (3 O), Ga at 2.10 Å (5 O)", "from_the_defect_Å": 2.61, "in_the_perfect_film": "Ga at 1.85 Å (4 O), Zn at 1.93 Å (4 O), Zn at 1.94 Å (4 O)", "moved_from_there_Å": 0.3, "in_the_perfect_film_in_r²SCAN": {"C_Q_MHz": 4.11, "η": 0.57}, "C_Q_MHz": {"r²SCAN": -2.38, "LAK": -2.29, "HSE06": -2.5}, "η": {"r²SCAN": 0.24, "LAK": 0.31, "HSE06": 0.21}}, {"nucleus": "⁶⁷Zn of atom 44", "is": "the nearest metal to an H on metal", "neighbours": "O at 1.92, 1.95 and 2.06 Å; H at 1.59 Å; nearest metal Zn at 2.82 Å", "from_the_defect_Å": 1.59, "in_the_perfect_film": "O at 1.93, 1.95, 1.96 and 2.09 Å; nearest metal Zn at 2.80 Å", "moved_from_there_Å": 0.12, "in_the_perfect_film_in_r²SCAN": {"C_Q_MHz": -23.3, "η": 0.47}, "C_Q_MHz": {"r²SCAN": -21.0, "LAK": -21.5, "HSE06": -22.4}, "η": {"r²SCAN": 0.48, "LAK": 0.47, "HSE06": 0.46}}], "other_atoms_within_4_Å": {"columns": "the atom (and its neighbours), its distance from the defect in Å, C_Q in MHz in the perfect film in r²SCAN, the same here in r²SCAN, LAK and HSE06, and η here in r²SCAN", "rows": ["Zn 54 (3 O and 1 H, was 4 O) 1.68 -11.0 19.2 19.6 19.6 0.64", "O 98 (Zn3, was Zn4) 2.43 -1.28 -3.01 -2.88 -3.11 0.96", "Ga 17 (4 O) 2.50 14.1 11.6 11.5 12.2 0.35", "O 91 (GaZn2) 2.67 4.20 5.08 4.89 5.22 0.79", "Zn 64 (4 O) 2.85 20.8 24.3 24.8 24.7 0.35", "O 129 (GaZn3) 2.88 -2.69 -2.75 -2.64 -2.88 0.77", "O 89 (GaZn2) 2.88 5.33 4.67 4.30 4.86 0.20", "O 155 (Ga2Zn) 2.92 4.68 5.36 4.98 5.58 0.46", "Zn 49 (4 O) 2.93 17.2 14.1 14.4 14.3 0.81", "O 113 (GaZn2) 3.10 -4.89 5.35 5.08 5.49 0.88", "O 80 (GaZn3) 3.27 -2.06 2.04 1.92 2.14 0.90", "O 148 (GaZn2) 3.47 4.81 4.77 4.42 4.94 0.40", "Ga 22 (4 O) 3.67 -21.1 -25.1 -25.1 -26.4 0.66", "O 154 (GaZn2) 3.81 4.09 4.82 4.43 5.01 0.40", "Zn 26 (4 O) 3.88 -19.3 -21.0 -21.2 -22.0 0.54", "O 127 (Zn4) 3.99 1.33 2.51 2.41 2.55 0.40", "Zn 37 (5 O) 4.00 34.1 30.5 31.1 30.9 0.94"]}, "run_times": ["r²SCAN ground state, with core levels and field gradients, in VASP, 2 runs (156 to 157 atoms): 593 to 606 s each on 16 vCPUs (AMD EPYC, Intel Xeon).", "LAK ground state, with core levels and field gradients, in VASP (157 atoms): 470 s on 16 vCPUs (AMD EPYC).", "HSE06 ground state, with core levels and field gradients, in VASP (157 atoms): 2,670 s on 16 vCPUs (AMD EPYC)."]}